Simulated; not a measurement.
{"formula": "ScMg15", "space_group": "P-6m2", "property": "relaxed structure and formation energy", "method": {"name": "r²SCAN", "program": "dft", "known_error": "On alloys and other crystals with few anions or none in our tests, it missed measured formation enthalpies by 0.05 eV per atom and volumes by 1.5% on average. Its competing phases and elements may have used any of our builds. Put on one zero, their energies agreed within 0.13 meV per atom in nine of ten, but about one magnetic run in fifty ended in another state."}, "notes": ["A learned potential took the relaxation's first steps, and DFT finished it. No distortion of lower symmetry was looked for, except any that an order of spins or orbitals brings, so the crystal may be unstable against one.", "The hull is built from a list of measured and predicted phases of these elements, in the same method. Most of those were relaxed by a learned potential and then loosely by DFT, which in a few left the potential's cell as it was.", "In our tests the cohesive energies of 22 transition metals missed by 0.4 eV per atom on average, and a compound carries its elements' errors in proportion.", "The states at the Fermi level are averaged over about 0.1 eV.", "A label such as Mg1 counts that element's sites, in the structure's order.", "The formation energy is relative to hcp Sc (ferromagnetic in r²SCAN, unlike the real metal; the moments lower that metal by about 40 meV per Sc atom) and hcp Mg.", "Our list of phases has no other structure of this formula, so none was compared."], "structure": {"cell": {"a": 6.414, "c": 10.217}, "sites": [["Sc", "1a", 0, 0, 0], ["Mg", "1b", 0, 0, 0.5], ["Mg", "2h", "1/3", "2/3", 0.2452], ["Mg", "3j", 0.5037, 0.4963, 0], ["Mg", "3k", 0.4991, 0.5009, 0.5], ["Mg", "6n", 0.8346, 0.1654, 0.2506]], "relaxed_in": "r²SCAN", "before_relaxation": {"source": "a calculated one from the Alexandria database", "space_group": "P-6m2", "cell": {"a": 6.435, "c": 10.272}, "sites": [["Sc", "1a", 0, 0, 0], ["Mg", "1b", 0, 0, 0.5], ["Mg", "2h", "1/3", "2/3", 0.2438], ["Mg", "3j", 0.5034, 0.4966, 0], ["Mg", "3k", 0.4995, 0.5005, 0.5], ["Mg", "6n", 0.8351, 0.1649, 0.2478]]}}, "values": {"formation_energy_eV_per_atom": -0.002, "energy_above_hull_meV_per_atom": 6, "cohesive_energy_eV_per_atom": 1.86, "band_gap_eV": 0.0, "states_at_fermi_level_per_eV_per_atom": 0.45, "unenhanced_sommerfeld_coefficient_mJ_per_K2_per_mol_of_atoms": 1.06, "density_g_per_cm3": 1.87, "volume_Å3_per_atom": 22.75, "magnetic_order": "none", "dimensions_of_bonding": 3, "is_polar": false, "nearest_neighbours_Å": {"Mg–Mg": 3.14, "Sc–Mg": 3.15}, "neighbours": {"Sc": "12 Mg (6 at 3.15 and 6 at 3.21 Å) [anticuboctahedron]", "Mg1": "12 Mg (6 at 3.14 and 6 at 3.21 Å) [anticuboctahedron]", "Mg2": "12 Mg (3 at 3.14, 3 at 3.19 and 6 at 3.21 Å) [anticuboctahedron]", "Mg3": "10 Mg (4 at 3.14, 4 at 3.15 and 2 at 3.28 Å) and 2 Sc at 3.21 Å [anticuboctahedron]", "Mg4": "12 Mg at 3.16 to 3.22 Å [anticuboctahedron]", "Mg5": "11 Mg at 3.14 to 3.23 Å and 1 Sc at 3.15 Å [anticuboctahedron]"}, "lowest_mixture_of_other_formulas": [{"formula": "ScMg7", "space_group": "I4/mmm", "share_of_atoms": 0.5, "formation_energy_eV_per_atom": -0.017, "structure_is_from": "Alexandria"}, {"formula": "Mg", "share_of_atoms": 0.5}], "energy_above_that_mixture_meV_per_atom": 6}, "notes_on_the_results": {"notes": ["The relaxed crystal is itself among the listed phases, one from Alexandria.", "No lower state came from starting with parallel or opposed spins."]}, "run_times": {"relaxation_and_ground_state": ["The learned potential PET-MAD, first guess at the structure, which DFT may not use (16 atoms): 15 s on 4 vCPUs (AMD EPYC).", "r²SCAN single point, 4 runs (16 atoms): from 14 s (144 k-points, light settings) to 36 s (48 k-points, spin-polarised) on 4 vCPUs (AMD EPYC), summing to 1.7 min.", "r²SCAN single point, 4 runs: from 16 s (16 atoms, 847 k-points) to 28 s (32 atoms, 72 k-points, spin-polarised, light settings) on 16 vCPUs (AMD EPYC), summing to 87 s.", "r²SCAN relaxation (16 atoms, 144 k-points, 5 steps): 13 s on 16 vCPUs (AMD EPYC).", "r²SCAN single point with band energies (16 atoms, 144 k-points, bands at 74 k-points): 16 s on 16 vCPUs (AMD EPYC).", "Together these used 39 vCPU-minutes."]}}